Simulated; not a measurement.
{"formula": "Sc4As3S", "space_group": "Cmmm", "property": "electron–phonon coupling and superconductivity", "method": {"name": "Harmonic phonons and their coupling to the electrons by linear response in r²SCAN, without spin–orbit coupling, and then the isotropic Eliashberg equations, with an assumed μ* of 0.13, the conventional value (arXiv:cond-mat/9604124), which we take at the phonons' root mean square energy", "program": "dft", "known_error": "In our tests on 39 superconductors it gave 0.3 to 5.5 times the measured transition temperature, and typically 1.3 times, on 20 its λ was typically 1.5 times the value inferred from experiment, and a few metals that hardly superconduct, or don't, got transitions of up to 12 K."}, "notes": ["The mesh of phonons stands for a supercell 11 Å wide. The electrons' smearing of 0.4 eV, with which the phonons were calculated, can hide a weak charge-density wave. For the sums over the Fermi surface, the phonons and their coupling were interpolated onto a much denser mesh.", "With an eighth of the points on the mesh for the Fermi surface, λ comes out within 1%. The full mesh's density of states is within 3% of the converged one. The phonons' own mesh wasn't refined. At q = (0, 0, 0.5), q = (0, 1, 0.5) and q = (0.5, 0.5, 0.5) in the reciprocal axes of the cell that is given, where a distortion would double the primitive cell, the phonons are merely interpolated, so an instability there could be missed.", "A transition temperature of zero means that none was found down to 0.1 K."], "structure": {"cell": {"a": 7.663, "b": 10.818, "c": 3.827}, "sites": [["Sc", "4g", 0.2505, 0, 0], ["Sc", "4j", 0, 0.2499, 0.5], ["As", "2c", 0.5, 0, 0.5], ["As", "4e", 0.25, 0.25, 0], ["S", "2d", 0, 0, 0.5]], "relaxed_in": "r²SCAN", "starting_structure": "a calculated one from the Alexandria database"}, "values": {"electron_phonon_coupling_lambda": 0.19, "lambda_by_the_element_that_moves": {"Sc": 0.1, "As": 0.06, "S": 0.03}, "three_lowest_branches_share_of_lambda_percent": 8, "most_strongly_coupled_share_of_the_zone_that_gives_half_of_lambda_percent": 38, "superconducting_temperature_K": 0.0, "superconducting_temperature_at_other_mu_star_K": {"0.10": 0, "0.16": 0}, "superconducting_temperature_anisotropic_K": 0.0, "sommerfeld_coefficient_with_phonon_enhancement_mJ_per_K2_per_mol_of_formula_units": 5.3, "states_of_both_spins_at_fermi_level_per_eV_per_atom": 0.24, "plasma_energy_eV": 3.9, "root_mean_square_fermi_speed_1e6_m_per_s": 0.7, "coupling_weighted_logarithmic_mean_phonon_energy_meV": 25, "coupling_weighted_root_mean_square_phonon_energy_meV": 27, "lambda_times_mean_square_phonon_energy_meV2": 130, "phonon_energy_below_which_half_of_lambda_lies_meV": 28, "highest_phonon_energy_meV": 36}, "ground_state": {"method": "r²SCAN", "program": "dft", "energy_above_hull_meV_per_atom": 3, "magnetic_order": "none"}, "run_times": {"this_property": ["r²SCAN single point, 2 runs (8 atoms): 7 s (54 k-points) and 12 s (600 k-points) on 4 vCPUs (Intel Xeon 6975P-C).", "r²SCAN relaxation (8 atoms, 240 k-points, 2 steps): 6 s on 4 vCPUs (Intel Xeon 6975P-C).", "r²SCAN DFPT electron–phonon coupling with its ground state, Boltzmann resistivity and Eliashberg equations (8 atoms, 324 k-points, 12-point q-mesh, 6,144-point fine k- and q-mesh): 14 min on 60 vCPUs (AMD EPYC).", "Together these used 14 vCPU-hours."]}}